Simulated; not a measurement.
{"formula": "Ba2Cu2F7", "space_group": "P-1", "property": "electric field gradients and quadrupole couplings", "method": {"name": "r²SCAN+U (U = 3 eV on Cu)", "program": "dft", "known_error": "In our tests on 74 crystals, none a known magnet or with a U, 83 quadrupole couplings lay typically 10% from the measured ones, but small ones can be far off, and in four salts with nearly degenerate d orbitals Fe's Mössbauer splittings were mostly 1.6 to 3 times too large."}, "notes": ["The gradients are for atoms at rest. Vzz is the tensor's principal value of largest size. A coupling is the size of eQVzz/h, for the isotope's tabulated quadrupole moment Q (Stone, IAEA, INDC(NDS)-0833, 2021). A site's number counts its element's sites in the structure's order.", "The gradients are those of the magnetic state, whose order, uneven filling of the orbitals or slight distortion can give a site a gradient or an asymmetry that the structure's symmetry forbids. Where it makes a site's atoms differ, the largest is given. An NQR line leaves out the hyperfine field of that order, which would split it.", "The remaining notes are on the crystal's structure and ground state.", "In our tests on five chlorides and bromides, the gap in r²SCAN with a U was up to 1.5 eV too narrow. We have tested no fluoride, whose gap may be several eV too narrow.", "r²SCAN+U can choose the wrong magnetic order, or give one to a crystal that really has none."], "caution": "Some of these results are doubtful; see the notes after them.", "values": {"sites": {"Ba": {"Vzz_1e21_V_per_m2": 11.2, "asymmetry": 0.93, "isotope": "137Ba", "quadrupole_coupling_size_MHz": 63.6, "highest_NQR_line_MHz": 36.1}, "Cu": {"Vzz_1e21_V_per_m2": -2.48, "asymmetry": 0.52, "Vzz_axis": "at 82° to its shortest bond (to F)", "isotope": "63Cu", "quadrupole_coupling_size_MHz": 13.2, "highest_NQR_line_MHz": 6.87}, "F1": {"Vzz_1e21_V_per_m2": 3.68, "asymmetry": 0.53}, "F2": {"Vzz_1e21_V_per_m2": 6.54, "asymmetry": 0.4}, "F3": {"Vzz_1e21_V_per_m2": 5.86, "asymmetry": 0.24}, "F4": {"Vzz_1e21_V_per_m2": 6.84, "asymmetry": 0.18}}}, "structure": {"cell": {"a": 5.041, "b": 6.134, "c": 6.679, "alpha": 66.56, "beta": 82.41, "gamma": 82.71}, "sites": [["Ba", "2i", 0.25, 0.6139, 0.2327], ["Cu", "2i", 0.2272, 0.9975, 0.6469], ["F", "1a", 0, 0, 0], ["F", "2i", 0.0542, 0.7777, 0.5577], ["F", "2i", 0.3248, 0.3006, 0.6439], ["F", "2i", 0.4809, 0.7547, 0.828]], "relaxed_in": "r²SCAN+U (U = 3 eV on Cu)", "starting_structure": "a calculated one from the Alexandria database"}, "ground_state": {"method": "r²SCAN+U", "program": "dft", "energy_above_hull_meV_per_atom": 147, "magnetic_order": "ferromagnetic", "kind_of_order_is_decided_in_this_method": false}, "notes_on_the_results": {"notes": ["By Löwdin's projections, Cu's d orbitals hold 9.54 electrons, and dxy + dx²−y² − (dxz + dyz)/2 − dz² is −0.34, with z along the axis of Vzz. These counts move charge from anions to cations, so they compare only between sites with like neighbours, and to about 0.03 electron. A positive imbalance makes Vzz more positive, but uneven p orbitals, which aren't counted, often outweigh it.", "Where the asymmetry is near 1, Vzz's sign and axis say little.", "The remaining notes are on the crystal's structure and ground state.", "The lowest calculated mixture of competing phases rests on the fitted energy of Cu, with which that metal's compounds are usually off by 0.1 eV for each of its atoms, and seldom by over 0.3. Alloys and other metal-rich compounds of Cu are left out in r²SCAN+U, and one of them might lower the mixture.", "The magnetic order is undecided, since the lowest states are too close to rank with confidence.", "The electrons with a U may settle in several states, and this is the lowest that a search found in this cell."]}, "run_times": {"this_property": ["r²SCAN+U single point with electric field gradients (11 atoms, 240 k-points, spin-polarised): 40 s on 16 vCPUs (AMD EPYC).", "r²SCAN+U single point (11 atoms, 240 k-points, spin-polarised): 39 s on 16 vCPUs (AMD EPYC).", "Together these used 21 vCPU-minutes."]}}